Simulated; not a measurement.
{"material": "amorphous Ge₄₈Te₂₉Se₂₃", "nominal_atomic_percent": {"Ge": 48.0, "Se": 23.0, "Te": 29.0}, "how_its_cells_were_made": "A learned potential (a NEP) cooled 6 melts of about 100 atoms (starting temperature 1200 K) at 0.7 K/ps, under 0.3 GPa, and another, PET-MAD, annealed them. VASP, in r²SCAN+rVV10 without spin, then relaxed each glass's atoms and volume at 0 K. The melts were cooled under a load, which was chosen to bring six trial glasses near their measured densities. So fast a quench leaves more disorder than a real glass has, and the composition may really crystallise or unmix.", "cell": "Number 5 of 6. One cell's values scatter about the glass's.", "atoms_in_the_cell": {"Ge": 48, "Se": 23, "Te": 29}, "structure": {"method": "A learned potential's quench, last relaxed in r²SCAN+rVV10 by our DFT code.", "cubic_cell_side_angstrom": 14.095, "positions_angstrom": {"Ge": [[6.6, 0.67, 5.96], [13.29, 12.82, 13.72], [12.51, 10.56, 8.61], [0.76, 10.06, 2.65], [2.21, 2.46, 5.5], [2.5, 6.49, 10.14], [1.48, 6.12, 4.56], [11.06, 4.69, 8.54], [3.1, 3.84, 2.07], [7.1, 9.49, 4.12], [12.68, 0.51, 2.38], [9.1, 6.3, 8.68], [0.3, 10.45, 5.09], [3.23, 13.19, 6.13], [11.48, 5.96, 1.17], [4.99, 6.53, 12.61], [6.8, 6.12, 2.6], [8.18, 4.23, 13.99], [12.48, 3.18, 5.49], [8.18, 2.23, 8.83], [5.23, 13.26, 9.76], [3.89, 0.35, 13.08], [0.85, 12.55, 6.34], [8.12, 3.22, 4.39], [13.0, 0.03, 5.91], [7.57, 5.67, 10.61], [12.15, 1.35, 9.38], [4.09, 11.11, 13.43], [0.7, 3.09, 12.55], [2.39, 9.53, 8.41], [8.04, 13.24, 2.68], [10.36, 11.39, 11.13], [5.29, 5.14, 5.83], [11.14, 1.31, 13.02], [11.53, 9.4, 13.71], [6.4, 9.01, 10.41], [4.12, 9.1, 5.24], [0.53, 7.9, 12.62], [7.47, 13.62, 13.16], [1.5, 0.7, 9.53], [10.25, 11.8, 5.31], [0.56, 4.31, 9.04], [8.78, 9.88, 9.62], [12.31, 7.46, 3.08], [3.66, 13.83, 3.59], [3.8, 8.5, 1.45], [10.9, 2.44, 2.38], [8.01, 7.71, 6.87]], "Se": [[11.18, 13.46, 0.66], [10.49, 4.2, 4.01], [5.31, 4.98, 10.63], [7.47, 7.53, 12.12], [1.63, 8.61, 6.02], [9.45, 10.4, 13.2], [8.94, 4.04, 11.77], [11.88, 9.66, 1.96], [0.78, 11.52, 8.53], [13.5, 0.53, 12.21], [9.0, 10.95, 3.2], [7.42, 3.63, 6.85], [10.36, 8.02, 9.74], [2.28, 2.77, 10.68], [12.13, 3.72, 0.69], [8.44, 10.06, 7.21], [4.97, 13.18, 0.67], [0.01, 2.09, 7.84], [3.24, 10.38, 3.01], [8.63, 7.46, 4.59], [12.27, 12.69, 3.92], [10.52, 2.45, 7.72], [9.06, 6.21, 0.93]], "Te": [[0.7, 7.45, 1.98], [3.75, 0.95, 7.99], [3.69, 8.86, 11.07], [4.52, 2.4, 3.88], [2.59, 12.69, 11.68], [7.61, 13.68, 8.21], [12.83, 5.57, 6.82], [4.46, 11.11, 7.27], [9.12, 0.66, 4.82], [13.16, 10.8, 12.08], [1.14, 12.33, 1.3], [2.09, 5.65, 12.8], [5.48, 7.35, 7.42], [2.81, 4.74, 6.86], [5.96, 12.63, 4.26], [5.65, 4.54, 0.44], [2.17, 1.73, 0.42], [11.97, 6.96, 12.82], [12.37, 4.15, 10.75], [4.01, 6.51, 3.5], [8.57, 1.93, 1.05], [9.56, 14.02, 11.23], [5.92, 1.24, 11.59], [12.05, 9.65, 5.98], [0.15, 7.83, 9.89], [6.53, 8.7, 1.53], [6.36, 11.28, 11.93], [11.51, 13.06, 7.9], [0.54, 3.59, 3.54]]}}, "density": {"method": "The volume that VASP's r²SCAN+rVV10 gave after the learned potential's quench.", "known_error": "It was about 4% under the measured density in 32 chalcogenide glasses and films.", "g_per_cm3": 5.34}, "thermal_conductivity": {"method": "Calculated by the harmonic theory of Allen and Feldman, in r²SCAN+rVV10 without spin, by our plane-wave PAW DFT code. That relaxed the cell's atoms again at its volume, to 0.003 eV/Å, and found its force constants by perturbation theory, at 300 eV and Γ. They were interpolated to 4×4×4 wavevectors. The long-ranged forces of the Born charges are left out in this cell, where the filled and empty levels at that k-point, which may be a defect's, lie within 0.5 eV, and the levels there are smeared by 0.05 eV. A mode's diffusivity sums its couplings to the others by the heat flux, and we gave that sum's delta function a Gaussian's standard deviation of 0.35 meV, which is four spacings of the lower half of the modes. The modes have Bose–Einstein statistics, and the structure is frozen at every temperature. Anharmonicity, the long free paths of sound waves, any electrons' heat and a film's interfaces are left out.", "known_error": "It usually reads low, and it failed its check on changes. For about 35 chalcogenide glasses and films at room temperature, it gave a median of about 0.75 of the measured value, and 0.6 to 1.15 for eight in ten. Most bulk selenides read about 0.7, as did Ge₂Sb₂Te₅, the best-measured film, while one laboratory's films and two Te-rich glasses mostly read high. It followed the changes among bulk Ge–Ga–Se glasses, but among like tellurides it did worse than assuming none. Other temperatures are unchecked, and many such glasses soften or crystallise below 600 K.", "at_300_k_w_per_m_k": 0.203, "along_x_y_and_z_at_300_k_w_per_m_k": [0.218, 0.202, 0.19], "by_temperature_w_per_m_k": {"100 K": 0.186, "150 K": 0.196, "200 K": 0.2, "250 K": 0.202, "300 K": 0.203, "400 K": 0.205, "500 K": 0.205, "600 K": 0.205}}, "run_times": ["r²SCAN+rVV10 relaxation, perturbation theory and Allen–Feldman sums in our DFT code (100 atoms): 924 s on 16 vCPUs (AMD EPYC)."]}